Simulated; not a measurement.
{"formula": "Mg6CdZnO8", "space_group": "P4/mmm", "property": "Bader charges", "method": {"name": "r²SCAN, with Bader's analysis of the density", "program": "our DFT code", "known_error": "In our tests on over 100 crystals, our DFT code's and VASP's mean charges of an element differed by 0.01 e in the median, and by about 0.3 e at most, in perchlorates, where our DFT code's match a calculation with all the electrons."}, "notes": ["Sites are numbered by element in the order of the structure's list, and are given only where an element's atoms differ by 0.05 e or more.", "A Bader charge is not an oxidation state: in a salt it's usually smaller, and in an alloy it also counts how the atoms share the space.", "Our own script averages the atoms' charges, and gives any maximum of the density on a bond between two like atoms of a non-metal or metalloid to those atoms.", "The remaining notes are on the crystal's structure and ground state.", "The gap of an oxide of Zn, Cd, In or tetravalent Sn in r²SCAN is often half the real one."], "values": {"mean_charges_e": {"Mg": 1.75, "Cd": 1.23, "Zn": 1.3, "O": -1.63}, "charges_of_unlike_sites_e": {"O1": -1.62, "O2": -1.57, "O3": -1.74, "O4": -1.59}, "mean_basin_volumes_Å3": {"Mg": 4.7, "Cd": 12.1, "Zn": 8.4, "O": 13.9}}, "structure": {"cell": {"a": 4.32, "c": 8.57}, "sites": [["Mg", "1a", 0, 0, 0], ["Mg", "1b", 0, 0, 0.5], ["Mg", "4i", 0, 0.5, 0.2565], ["Cd", "1c", 0.5, 0.5, 0], ["Zn", "1d", 0.5, 0.5, 0.5], ["O", "2e", 0, 0.5, 0.5], ["O", "2f", 0, 0.5, 0], ["O", "2g", 0, 0, 0.25], ["O", "2h", 0.5, 0.5, 0.2651]], "relaxed_in": "r²SCAN", "starting_structure": "a calculated one from the Materials Project"}, "ground_state": {"method": "r²SCAN", "program": "our DFT code", "energy_above_hull_meV_per_atom": 79, "magnetic_order": "none"}, "run_times": {"this_property": ["Our DFT code, r²SCAN single point with Bader charges (16 atoms, 216 k-points): 12 s on 4 vCPUs (AMD EPYC)."]}}